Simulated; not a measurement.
{"formula": "La2Ni4AgSn3", "space_group": "P-4m2", "property": "Bader charges", "method": {"name": "r²SCAN, with Bader's analysis of the density", "program": "our DFT code", "known_error": "In our tests on over 100 crystals, our DFT code's and VASP's mean charges of an element differed by 0.01 e in the median, and by about 0.3 e at most, in perchlorates, where our DFT code's match a calculation with all the electrons."}, "notes": ["Sites are numbered by element in the order of the structure's list, and are given only where an element's atoms differ by 0.05 e or more.", "A Bader charge is not an oxidation state: in a salt it's usually smaller, and in an alloy it also counts how the atoms share the space.", "Our own script averages the atoms' charges, and gives any maximum of the density on a bond between two like atoms of a non-metal or metalloid to those atoms.", "Electrons between the atoms, as in an electride, count as an atom's unless the density has a maximum there.", "The values leave out spin–orbit coupling."], "structure": {"cell": {"a": 4.456, "c": 10.07}, "sites": [["La", "2g", 0, 0.5, 0.2452], ["Ni", "1a", 0, 0, 0], ["Ni", "1b", 0.5, 0.5, 0], ["Ni", "2g", 0, 0.5, 0.6283], ["Ag", "1c", 0.5, 0.5, 0.5], ["Sn", "1d", 0, 0, 0.5], ["Sn", "2g", 0, 0.5, 0.8765]], "relaxed_in": "r²SCAN", "starting_structure": "a calculated one from the Alexandria database"}, "values": {"mean_charges_e": {"La": 1.56, "Ni": -0.52, "Ag": -0.39, "Sn": -0.22}, "charges_of_unlike_sites_e": {"Sn1": -0.18, "Sn2": -0.24}, "mean_basin_volumes_Å3": {"La": 22.3, "Ni": 16.5, "Ag": 20.2, "Sn": 23.0}}, "ground_state": {"method": "r²SCAN", "program": "our DFT code", "energy_above_hull_meV_per_atom": 51, "magnetic_order": "none"}, "run_times": {"this_property": ["Our DFT code, r²SCAN single point with Bader charges (10 atoms, 432 k-points): 58 s on 4 vCPUs (AMD EPYC)."]}}